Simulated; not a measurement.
{"formula": "AuInS2", "space_group": "P2/c", "property": "orbital make-up of the electronic states", "method": {"name": "r²SCAN, with Löwdin's projections of the states", "program": "our DFT code", "known_error": "In our tests on 61 crystals, our DFT code and VASP agreed within 0.05 eV on a centre and 1 point on a share nine times in ten, but another choice of orbitals often changes a share by 10 to 60% of itself, and typically moves a centre by 0.1 eV, or by 0.3 for an early metal's d and 0.7 for a metal's p."}, "notes": ["Our DFT code projects the states on free atoms' orbitals, made orthogonal by Löwdin's method, and our own script averages over energy, so counts and shares are approximate.", "A shell's centre is the mean energy of the middle 80% of its filled states, over all its element's atoms, and its marks are the means around their 10% and 90% points. Its count includes its share of the bonds, so a formally empty shell has one too.", "Energies are from the valence-band top, and states are counted down to −12 eV, or −17 for In 5s, In 5p and S 3p. A shell may have gaps between its marks, so its centre is a mean and needn't be a level. Weight in a distant band can pull a mark far out, and the centre too.", "The shares of the highest filled and the lowest empty state are means over any states that are degenerate with them. Those within 0.3 eV can differ, since a flatter band nearby can outweigh that state.", "The rest of the states lies in shells that aren't named, such as most elements' outer s, or in no orbital, as between the atoms. At the lowest empty state it is so large that the named shells are a poor description. Most metals' empty p shells aren't projected on, so their neighbours' counts and shares take in part of that weight.", "These states are calculated without spin–orbit coupling, which would split Au 5d and In 5p.", "The remaining notes are on the crystal's structure and ground state.", "With spin–orbit coupling a gap in r²SCAN is usually too narrow, so it needn't be nearer the real one than the gap without."], "structure": {"cell": {"a": 6.984, "b": 3.929, "c": 6.62, "beta": 95.18}, "sites": [["Au", "2a", 0, 0, 0], ["In", "2f", 0.5, 0.2135, 0.25], ["S", "4g", 0.2978, 0.2569, 0.5556]], "relaxed_in": "r²SCAN", "starting_structure": "a calculated one from the Alexandria database"}, "values": {"filled_shells": {"Au 5d": {"electrons_per_atom": 9.6, "centre_eV": -2.87, "lower_mark_eV": -4.7, "upper_mark_eV": -1.4}, "In 5s": {"electrons_per_atom": 0.9, "centre_eV": -6.22, "lower_mark_eV": -12.7, "upper_mark_eV": -2.7}, "In 5p": {"electrons_per_atom": 1.5, "centre_eV": null, "lower_mark_eV": null, "upper_mark_eV": -1.7}, "S 3p": {"electrons_per_atom": 4.7, "centre_eV": -3.1, "lower_mark_eV": -6.0, "upper_mark_eV": -0.9}}, "shares_within_0.3_eV_of_the_valence_band_top_percent": {"Au 5d": 41, "S 3p": 40, "the rest": 19}, "shares_within_0.3_eV_of_the_conduction_band_bottom_percent": {"In 5s": 34, "S 3p": 20, "Au 5d": 5, "In 5p": 4, "the rest": 37}, "shares_of_the_highest_filled_state_percent": {"Au 5d": 47, "S 3p": 28, "the rest": 25}, "shares_of_the_lowest_empty_state_percent": {"In 5s": 35, "S 3p": 13, "Au 5d": 7, "In 5p": 4, "the rest": 41}}, "ground_state": {"method": "r²SCAN", "program": "our DFT code", "energy_above_hull_meV_per_atom": 30, "magnetic_order": "none"}, "notes_on_the_results": {"notes": ["Part of In 5p lies far down, among the s bands, which pull its lower mark down to −13.5 eV, and can pull its centre too, which comes out at −6.49 eV, so neither is given as a value.", "The remaining notes are on the crystal's structure and ground state.", "The crystal lies 30 meV per atom above another structure of this formula, one from OQMD in space group R-3m.", "At its size, the gap in r²SCAN is typically 20 to 40% too narrow, by our tests, and can be under half the real one."]}, "run_times": {"this_property": ["Our DFT code, r²SCAN single point with density of states (8 atoms, 112 k-points, 1,008-point k-mesh for the density of states): 31 s on 16 vCPUs (Intel Xeon)."]}}